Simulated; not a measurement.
{"series": "Core levels after a step on bare Ti(0001): MCl₅ dissociates at its bond to Cl", "what_changes": "the central atom M", "about": "These values are gathered from the members' own records, and the series may have further members that aren't given here. A pair of members is compared in the methods that have both. The methods disagree on it if two put it in opposite orders, each by more than any stated margin, and it's otherwise too close to tell if one is within that margin. Signs are counted likewise. A percentage is null where the mean size is within the margin. Agreement between methods doesn't show that they're right.", "quantities": [{"quantity": "Cl 2p3/2 binding energy from the Fermi level, in eV", "methods_and_checks": ["Plane-wave PAW DFT in VASP 6.6.1, as the difference of total energies with and without a core hole, corrected on a surface for the hole's periodic images. Each functional takes the same structure, which r²SCAN+rVV10 in our DFT code relaxed, mostly from a learned potential's proposal. Each element's binding energies are tied to one measured line, so the functionals' agreement on their size shows little, and it's their changes between members that test them. The runs have a frozen core, and on our test molecules r²SCAN's 2p shifts of Al, Si, P and S were on average 6 to 7% larger than all-electron PySCF's, by up to 0.6 eV, and some metals' were off by as large a share or more. A small shift whose initial- and final-state parts nearly cancel can be off by a larger one. A member with unlike atoms of an element gives the sort that its note names. Unless the quantity names an element, that atom can be of another element from one member to the next, as the one that binds comes first. Outside metals each face has its own zero, its vacuum level, so a change of binding energy between faces includes that of their potentials, and spectra wouldn't show it as it stands. Members can differ in their site and coverage, and their own records have the known errors."], "members": [{"member": "Mo", "note": "2p3/2 of Cl in Cl4Mo, bonded to Mo, and to 3 Ti of the surface; its sort is unchecked against measurements", "r²SCAN": 200.05, "RPBE": 200.01, "PBEsol": 200.04}, {"member": "W", "note": "2p3/2 of Cl, bonded to 3 Ti of the surface; its sort is unchecked against measurements", "r²SCAN": 199.68, "RPBE": 199.66, "PBEsol": 199.67}], "agreement": {"margin": 0.1, "all methods": {"on_each_member's_sign": {"agree": 2, "disagree": 0}, "on_each_pair's_order": {"agree": 1, "disagree": 0}}, "RPBE against r²SCAN": {"on_each_member's_sign": {"agree": 2, "disagree": 0}, "on_each_pair's_order": {"agree": 1, "disagree": 0}, "mean_difference": -0.03, "mean_absolute_difference_as_percent_of_the_mean_size": 0.0, "mean_absolute_difference_in_changes_between_members_as_percent_of_their_mean_size": 5.4}, "PBEsol against r²SCAN": {"on_each_member's_sign": {"agree": 2, "disagree": 0}, "on_each_pair's_order": {"agree": 1, "disagree": 0}, "mean_difference": -0.01, "mean_absolute_difference_as_percent_of_the_mean_size": 0.0, "mean_absolute_difference_in_changes_between_members_as_percent_of_their_mean_size": 0.0}}}, {"quantity": "shift from the substrate's own line, of a surface atom that the species has changed, in eV", "methods_and_checks": ["Plane-wave PAW DFT in VASP 6.6.1, as the difference of total energies with and without a core hole, corrected on a surface for the hole's periodic images. Each functional takes the same structure, which r²SCAN+rVV10 in our DFT code relaxed, mostly from a learned potential's proposal. Each element's binding energies are tied to one measured line, so the functionals' agreement on their size shows little, and it's their changes between members that test them. The runs have a frozen core, and on our test molecules r²SCAN's 2p shifts of Al, Si, P and S were on average 6 to 7% larger than all-electron PySCF's, by up to 0.6 eV, and some metals' were off by as large a share or more. A small shift whose initial- and final-state parts nearly cancel can be off by a larger one. A member with unlike atoms of an element gives the sort that its note names. Unless the quantity names an element, that atom can be of another element from one member to the next, as the one that binds comes first. Outside metals each face has its own zero, its vacuum level, so a change of binding energy between faces includes that of their potentials, and spectra wouldn't show it as it stands. Members can differ in their site and coverage, and their own records have the known errors."], "members": [{"member": "Mo", "note": "2p3/2 of surface Ti bonded to 11 Ti, and to Mo and Cl of the species; its sort is unchecked against measurements", "r²SCAN": -0.35, "RPBE": -0.31, "PBEsol": -0.32}, {"member": "W", "note": "2p3/2 of surface Ti bonded to 12 Ti, and to W of the species; its sort is unchecked against measurements", "r²SCAN": -0.7, "RPBE": -0.64, "PBEsol": -0.64}], "agreement": {"margin": 0.1, "all methods": {"on_each_member's_sign": {"agree": 2, "disagree": 0}, "on_each_pair's_order": {"agree": 1, "disagree": 0}}, "RPBE against r²SCAN": {"on_each_member's_sign": {"agree": 2, "disagree": 0}, "on_each_pair's_order": {"agree": 1, "disagree": 0}, "mean_difference": 0.05, "mean_absolute_difference_as_percent_of_the_mean_size": 9.5, "mean_absolute_difference_in_changes_between_members_as_percent_of_their_mean_size": 5.7}, "PBEsol against r²SCAN": {"on_each_member's_sign": {"agree": 2, "disagree": 0}, "on_each_pair's_order": {"agree": 1, "disagree": 0}, "mean_difference": 0.045, "mean_absolute_difference_as_percent_of_the_mean_size": 8.6, "mean_absolute_difference_in_changes_between_members_as_percent_of_their_mean_size": 8.6}}}]}